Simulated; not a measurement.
{"formula": "SrGa2Si2", "space_group": "P-3m1", "property": "electric field gradients and quadrupole couplings", "method": {"name": "r²SCAN", "program": "dft", "known_error": "In our tests on 74 crystals, 83 quadrupole couplings of various elements lay typically 10% from the measured ones, and within 25% four times in five, though small ones can be far off."}, "notes": ["The gradients are for atoms at rest. Vzz is the tensor's principal value of largest size. A coupling is the size of eQVzz/h, for the isotope's tabulated quadrupole moment Q (Stone, IAEA, INDC(NDS)-0833, 2021)."], "caution": "Some of these results are doubtful; see the notes after them.", "values": {"sites": {"Sr": {"Vzz_1e21_V_per_m2": 0.09, "asymmetry": 0.0, "isotope": "87Sr", "quadrupole_coupling_size_MHz": 0.636, "highest_NQR_line_MHz": 0.106}, "Ga": {"Vzz_1e21_V_per_m2": 4.25, "asymmetry": 0.0, "Vzz_axis": "along c (towards a neighbouring Si)", "isotope": "69Ga", "quadrupole_coupling_size_MHz": 17.6, "highest_NQR_line_MHz": 8.78}, "Si": {"Vzz_1e21_V_per_m2": -1.08, "asymmetry": 0.0}}}, "structure": {"cell": {"a": 4.182, "c": 7.406}, "sites": [["Sr", "1a", 0, 0, 0], ["Ga", "2d", "1/3", "2/3", 0.3607], ["Si", "2d", "1/3", "2/3", 0.719]], "relaxed_in": "r²SCAN", "starting_structure": "a calculated one from the Alexandria database"}, "ground_state": {"method": "r²SCAN", "program": "dft", "energy_above_hull_meV_per_atom": 114, "magnetic_order": "none"}, "notes_on_the_results": {"notes": ["By Löwdin's projections, Ga's p orbital along the axis of Vzz holds 0.62 electrons, and the two across it 0.67 each on average. These counts move charge from anions to cations, so they compare only between sites with like neighbours, and to about 0.03 electron. In our tests an imbalance of under 0.2 electron followed the gradient poorly.", "At Sr and Si, a coarser mesh of k-points may change the gradient by up to a quarter, or by 0.04 × 10²¹ V/m² where it is small."]}, "run_times": {"this_property": ["r²SCAN single point with electric field gradients (5 atoms, 4,400 k-points): 10 s on 16 vCPUs (AMD EPYC).", "r²SCAN single point with electric field gradients (5 atoms, 1,944 k-points): 19 s on 4 vCPUs (Intel Xeon).", "r²SCAN single point (5 atoms, 972 k-points): 11 s on 4 vCPUs (Intel Xeon).", "Together these used 4.7 vCPU-minutes."]}}